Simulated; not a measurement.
{"formula": "Sr3ZnAl3", "space_group": "C2/m", "property": "relaxed structure and formation energy", "method": {"name": "r²SCAN", "program": "dft", "known_error": "On alloys and other crystals with few anions or none in our tests, it missed measured formation enthalpies by 0.05 eV per atom and volumes by 1.5% on average. Its competing phases and elements may have used any of our builds. Put on one zero, their energies agreed within 0.13 meV per atom in nine of ten, but about one magnetic run in fifty ended in another state."}, "notes": ["A learned potential took the relaxation's first steps, and DFT finished it. No distortion of lower symmetry was looked for, except any that an order of spins or orbitals brings, so the crystal may be unstable against one.", "The hull is built from a list of measured and predicted phases of these elements, in the same method. Most of those were relaxed by a learned potential and then loosely by DFT, which in a few left the potential's cell as it was.", "The states at the Fermi level are averaged over about 0.1 eV.", "A label such as Sr1 counts that element's sites, in the structure's order.", "The formation energy is relative to fcc Sr (ferromagnetic in r²SCAN, unlike the real metal; the moments lower that metal by about 8 meV per Sr atom), hcp Zn and fcc Al.", "Our list of phases has no other structure of this formula, so none was compared."], "structure": {"cell": {"a": 12.407, "b": 4.281, "c": 16.179, "beta": 107.44}, "sites": [["Sr", "4i", 0.0039, 0, 0.3868], ["Sr", "4i", 0.1202, 0, 0.9229], ["Sr", "4i", 0.2398, 0, 0.2339], ["Zn", "4i", 0.2966, 0, 0.6235], ["Al", "4i", 0.2988, 0, 0.4642], ["Al", "4i", 0.41, 0, 0.9231], ["Al", "4i", 0.4701, 0, 0.7706]], "relaxed_in": "r²SCAN", "before_relaxation": {"source": "a calculated one from the Alexandria database", "space_group": "C2/m", "cell": {"a": 12.36, "b": 4.316, "c": 16.198, "beta": 107.28}, "sites": [["Sr", "4i", 0.0029, 0, 0.3857], ["Sr", "4i", 0.1208, 0, 0.9236], ["Sr", "4i", 0.2391, 0, 0.2321], ["Zn", "4i", 0.2957, 0, 0.6245], ["Al", "4i", 0.3012, 0, 0.4644], ["Al", "4i", 0.4111, 0, 0.9236], ["Al", "4i", 0.4713, 0, 0.7719]]}}, "values": {"formation_energy_eV_per_atom": -0.23, "energy_above_hull_meV_per_atom": 43, "cohesive_energy_eV_per_atom": 2.75, "band_gap_eV": 0.0, "states_at_fermi_level_per_eV_per_atom": 0.5, "unenhanced_sommerfeld_coefficient_mJ_per_K2_per_mol_of_atoms": 1.17, "density_g_per_cm3": 3.31, "volume_Å3_per_atom": 29.28, "magnetic_order": "none", "dimensions_of_bonding": 3, "is_polar": false, "nearest_neighbours_Å": {"Zn–Al": 2.59, "Al–Al": 2.78, "Sr–Zn": 3.28, "Sr–Al": 3.35}, "neighbours": {"Sr1": "3 Zn (2 at 3.31 and 1 at 3.68 Å), 7 Al at 3.42 to 3.81 Å and 3 Sr (1 at 3.69 and 2 at 4.07 Å)", "Sr2": "7 Al (4 at 3.37, 2 at 3.39 and 1 at 3.60 Å) and 4 Sr (2 at 4.05 and 2 at 4.08 Å)", "Sr3": "2 Zn at 3.28 Å, 6 Al at 3.35 to 3.62 Å and 4 Sr (2 at 4.07 and 2 at 4.08 Å)", "Zn": "4 Al (1 at 2.59, 2 at 2.64 and 1 at 2.69 Å) and 5 Sr (2 at 3.28, 2 at 3.31 and 1 at 3.68 Å)", "Al1": "3 Zn (1 at 2.59 and 2 at 2.64 Å), 2 Al at 2.87 Å and 6 Sr (1 at 3.49, 3 at 3.58 and 2 at 3.81 Å)", "Al2": "2 Al at 2.78 and 2.80 Å (116° apart) and 7 Sr at 3.37 to 3.60 Å", "Al3": "1 Zn at 2.69 Å, 1 Al at 2.78 Å (Zn–Al–Al 115°) and 7 Sr at 3.35 to 3.62 Å"}, "lowest_mixture_of_other_formulas": [{"formula": "Sr4Al5", "space_group": "P6_3/mmc", "share_of_atoms": 0.643, "formation_energy_eV_per_atom": -0.282, "structure_is_by_analogy": true}, {"formula": "Sr2Zn2Al", "space_group": "Immm", "share_of_atoms": 0.357, "formation_energy_eV_per_atom": -0.257, "structure_is_from": "Alexandria"}], "energy_above_that_mixture_meV_per_atom": 43}, "notes_on_the_results": {"notes": ["No moments survive from a start with parallel spins."]}, "run_times": {"relaxation_and_ground_state": ["The learned potential PET-MAD, first guess at the structure, which DFT may not use (14 atoms): 12 s on 4 vCPUs (AMD EPYC).", "r²SCAN single point, 2 runs (14 atoms): 15 s (90 k-points, light settings) and 28 s (36 k-points, spin-polarised) on 4 vCPUs (AMD EPYC).", "r²SCAN single point, 2 runs (14 atoms): 11 s (90 k-points, spin-polarised, light settings) and 12 s (225 k-points) on 16 vCPUs (AMD EPYC).", "r²SCAN relaxation (14 atoms, 108 k-points, 6 steps): 16 s on 16 vCPUs (AMD EPYC).", "r²SCAN single point with band energies (14 atoms, 120 k-points, bands at 168 k-points): 18 s on 16 vCPUs (AMD EPYC).", "Together these used 19 vCPU-minutes."]}}